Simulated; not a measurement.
{"property": "how strain changes a point defect's energies", "host": "zinc-blende GaAs", "formula": "GaAs", "defect": "Be on a site of Ga paired with Ga on a site of As", "symbol": "Be_Ga–Ga_As", "method": "Plane-wave PAW DFT in our DFT code, in a supercell of 256 sites with one k-point away from Γ, Gaussian smearing of 0.01 eV and no symmetry, at 0 K and without vibrations, dispersion or spin–orbit coupling. Each charge starts from its own lowest site, structure and spin, which a search of many sites, rebonded shapes and random moves had found in r²SCAN and HSE06, without strain and with an older build. Other low shapes or spins were tried again here, and any that came lower was taken. HSE06 relaxed the atoms to 0.005 eV/Å without strain, and to 0.01 at each strain of the series. DD-r²SCAN and r²SCAN each moved the atoms again, without strain. Each method has its own lattice and elastic constants, and its cutoff's middle is 390 eV in HSE06, 450 eV in DD-r²SCAN and 450 eV in r²SCAN. DD-r²SCAN is a dielectric-dependent global hybrid on r²SCAN, whose 8.6% of exact exchange is the inverse of r²SCAN's optical permittivity. G₀W₀ gives only the slope of the host's gap, on r²SCAN's orbitals and lattice and among 6×6×6 k-points, and warned that its gap or screening isn't converged. Each relaxed cell was searched for lower electronic states, with an open shell's net spin held. A strained one starts from the unstrained structure and magnetic order, so another form may come lower under strain. Dipoles come from the stress less the perfect supercell's, averaged over the defect's own symmetry. Charged formation energies have Kumagai and Oba's correction, with r²SCAN's static permittivity and its slope in the strain. Their dipoles take the band edge's own slope, in place of the program's estimated offset.", "known_error": "Against measurements, and as a share of their mean size, HSE06 missed the volumes of 12 dopants in Si, Ge, GaAs and diamond by 20% on average, the pressure shifts of 16 levels in Si, Ge, GaAs and InP by 19%, and the traceless dipoles of 6 defects in Si and diamond by 26%, with every clear sign right. Most of those levels' shifts are largely the band's own. No other host was checked, and so no oxide or nitride.", "definitions": "Strain and stress are positive in tension. The conventional cell's a lies along x and its b in the plane of x and y, and tensors are listed as xx, yy, zz, yz, xz and xy. The elastic dipole is minus the formation energy's slope in the strain, with the atoms' chemical potentials fixed. The relaxation volume is that energy's slope in the pressure, where 1 Å³ is 6.24 meV/GPa. It's the crystal's change of volume at a fixed number of sites. An atom's listed neighbours are only its nearest, and may leave out bonds that are over about a tenth longer. A charged defect's values depend on where its electrons go, and have the Fermi level tied to the valence band's top unless they name the conduction band. Where a strain splits either edge, dipoles and slopes take its mean, while the series takes the highest valence state and the lowest conduction one. Under biaxial strain the crystal is a film on the named plane with a free face, and under uniaxial stress a bar along the named direction with free sides, both by linear elasticity. Slopes are for the printed orientation under each equivalent plane or direction. The series takes at each sign the one that lowers the energy most, as if the defect could turn. Each charge is oriented and turned by itself, so the difference of two charges' printed slopes needn't be a level's.", "notes": ["At the charge +1: Another spin lay close in the search, so the spin is uncertain.", "By the search it can also take the charge -2, at which it wasn't strained."], "host_crystal": {"space_group": "F-43m", "a_b_c_Å": {"HSE06": [5.684, 5.684, 5.684], "DD-r²SCAN": [5.658, 5.658, 5.658], "r²SCAN": [5.668, 5.668, 5.668]}, "volume_per_atom_Å3": {"HSE06": 22.95, "DD-r²SCAN": 22.64, "r²SCAN": 22.76}, "bulk_modulus_GPa": {"HSE06": 72, "DD-r²SCAN": 75, "r²SCAN": 72}, "elastic_constants_in_HSE06_GPa": {"C11": 117, "C12": 50, "C44": 60}, "band_gap_eV": {"HSE06": 1.28, "DD-r²SCAN": 1.4, "r²SCAN": 0.96}, "gap_under_pressure_meV_per_GPa": {"HSE06": 117.0, "DD-r²SCAN": 113.9, "r²SCAN": 110.7, "G₀W₀": 123.9}, "dipole_to_add_per_unit_charge_for_the_conduction_band_in_HSE06_eV": [8.4, 8.4, 8.4, 0.0, 0.0, 0.0]}, "states": [{"charge": 1, "net_spin_μB": 2, "structure_in_HSE06": {"point_group_within_0.04_Å": "3m", "in_words": "One Be has 3 As at 2.21 Å, and lies 0.54 Å from a site of Ga, which in the perfect crystal has 4 neighbours at a mean 2.46 Å. One Ga has 3 Ga at 2.56 Å, and lies 0.32 Å from a site of As, which in the perfect crystal has 4 neighbours at a mean 2.46 Å. The largest moments, in μB, are 0.47 on Ga, 0.16 on Ga, 0.16 on Ga and 0.16 on Ga.", "nearest_atoms_Å": ["Ga 0.96 0.96 -0.96", "Be -0.96 -0.96 0.96", "As -1.99 -1.99 -0.70", "As 0.70 -1.99 1.99", "As -1.99 0.70 1.99", "Ga 2.28 -0.79 -2.28", "Ga -0.79 2.28 -2.28", "Ga 2.28 2.28 0.79"]}, "Bader_charges_and_volumes_in_HSE06": "Be +1.54 e and 3.5 Å³; Ga +0.12 e and 27.2 Å³; the perfect host's As -0.82 e and 29.4 Å³; the perfect host's Ga +0.82 e and 16.5 Å³", "elastic_dipole_eV": {"HSE06": [0.6, 0.6, 0.6, 0.3, 0.3, -0.3], "DD-r²SCAN": [0.2, 0.2, 0.2, 0.2, 0.2, -0.2], "r²SCAN": [-0.3, -0.3, -0.3, 0.3, 0.3, -0.3]}, "relaxation_volume_Å3": {"HSE06": 1.3, "DD-r²SCAN": 0.5, "r²SCAN": -0.7}, "relaxation_volume_with_the_Fermi_level_at_the_conduction_band_Å3": {"HSE06": 20.1, "DD-r²SCAN": 18.7, "r²SCAN": 17.0}, "slopes_of_the_formation_energy": {"meV_per_%_of_biaxial_strain": {"(0 0 1), (0 1 0), (1 0 0)": {"HSE06": -7, "DD-r²SCAN": -2, "r²SCAN": 4}}, "meV_per_%_of_strain_under_uniaxial_stress": {"[1 1 0], [1 0 -1], [0 1 -1]": {"HSE06": -1, "DD-r²SCAN": 1, "r²SCAN": 4}, "[1 -1 0], [0 1 1], [1 0 1]": {"HSE06": -6, "DD-r²SCAN": -4, "r²SCAN": -1}}}}, {"charge": 0, "net_spin_μB": 1, "structure_in_HSE06": {"point_group_within_0.04_Å": "m", "in_words": "One Be has 3 As at 2.21 Å, and lies 0.53 Å from a site of Ga, which in the perfect crystal has 4 neighbours at a mean 2.46 Å. One Ga has 3 Ga at 2.43 to 2.57 Å, and lies 0.30 Å from a site of As, which in the perfect crystal has 4 neighbours at a mean 2.46 Å. The largest moments, in μB, are 0.23 on Ga and 0.18 on Ga.", "nearest_atoms_Å": ["Be -0.97 0.94 -0.94", "Ga 0.97 -0.94 0.94", "As -2.00 -0.73 -1.97", "As -2.00 1.97 0.73", "As 0.69 1.97 -1.97", "Ga 2.13 -2.28 -0.73", "Ga 2.13 0.73 2.28", "Ga -0.77 -2.27 2.27"]}, "Bader_charges_and_volumes_in_HSE06": "Be +1.54 e and 3.4 Å³; Ga +0.08 e and 26.0 Å³", "elastic_dipole_eV": {"HSE06": [-1.8, 0.1, 0.1, 2.9, 0.0, 0.0], "DD-r²SCAN": [-2.0, -0.1, -0.1, 3.0, -0.1, 0.1], "r²SCAN": [-2.3, -0.4, -0.4, 3.1, -0.1, 0.1]}, "relaxation_volume_Å3": {"HSE06": -1.2, "DD-r²SCAN": -1.5, "r²SCAN": -2.3}, "slopes_of_the_formation_energy": {"meV_per_%_of_biaxial_strain": {"(0 0 1), (0 1 0)": {"HSE06": 18, "DD-r²SCAN": 20, "r²SCAN": 24}, "(1 0 0)": {"HSE06": -17, "DD-r²SCAN": -16, "r²SCAN": -12}}, "meV_per_%_of_strain_under_uniaxial_stress": {"[1 1 0], [1 -1 0], [1 0 -1], [1 0 1]": {"HSE06": 9, "DD-r²SCAN": 10, "r²SCAN": 12}, "[0 1 1]": {"HSE06": -37, "DD-r²SCAN": -39, "r²SCAN": -37}, "[0 1 -1]": {"HSE06": 21, "DD-r²SCAN": 23, "r²SCAN": 25}}}}, {"charge": -1, "net_spin_μB": 0, "structure_in_HSE06": {"point_group_within_0.04_Å": "3m", "in_words": "One Be has 3 As at 2.22 Å, and lies 0.52 Å from a site of Ga, which in the perfect crystal has 4 neighbours at a mean 2.46 Å. One Ga has 3 Ga at 2.40 Å, and lies 0.26 Å from a site of As, which in the perfect crystal has 4 neighbours at a mean 2.46 Å.", "nearest_atoms_Å": ["Be -0.94 0.94 -0.94", "Ga 0.94 -0.94 0.94", "As -1.97 -0.73 -1.97", "As -1.97 1.97 0.73", "As 0.73 1.97 -1.97", "Ga 2.17 -2.17 -0.71", "Ga -0.71 -2.17 2.17", "Ga 2.17 0.71 2.17"]}, "Bader_charges_and_volumes_in_HSE06": "Be +1.54 e and 3.4 Å³; Ga +0.08 e and 24.6 Å³", "elastic_dipole_eV": {"HSE06": [-0.9, -0.9, -0.9, 1.8, -1.8, 1.8], "DD-r²SCAN": [-1.0, -1.0, -1.0, 1.9, -1.9, 1.9], "r²SCAN": [-1.3, -1.3, -1.3, 2.0, -2.0, 2.0]}, "relaxation_volume_Å3": {"HSE06": -2.1, "DD-r²SCAN": -2.1, "r²SCAN": -2.8}, "relaxation_volume_with_the_Fermi_level_at_the_conduction_band_Å3": {"HSE06": -20.9, "DD-r²SCAN": -20.4, "r²SCAN": -20.5}, "slopes_of_the_formation_energy": {"meV_per_%_of_biaxial_strain": {"(0 0 1), (0 1 0), (1 0 0)": {"HSE06": 11, "DD-r²SCAN": 11, "r²SCAN": 14}}, "meV_per_%_of_strain_under_uniaxial_stress": {"[1 1 0], [1 0 -1], [0 1 1]": {"HSE06": -13, "DD-r²SCAN": -14, "r²SCAN": -13}, "[1 -1 0], [0 1 -1], [1 0 1]": {"HSE06": 24, "DD-r²SCAN": 25, "r²SCAN": 27}}}}], "levels": [{"transition": "(+1/0)", "notes": ["In r²SCAN it lies outside the gap."], "above_the_valence_band_eV": {"HSE06": 0.1, "DD-r²SCAN": 0.08, "r²SCAN": -0.05}, "growth_of_its_distance_from_the_valence_band_meV_per_GPa": {"HSE06": -16, "DD-r²SCAN": -12, "r²SCAN": -10}, "growth_of_its_distance_from_the_conduction_band_meV_per_GPa": {"HSE06": 133, "DD-r²SCAN": 126, "r²SCAN": 120}}, {"transition": "(0/-1)", "above_the_valence_band_eV": {"HSE06": 0.35, "DD-r²SCAN": 0.34, "r²SCAN": 0.19}, "growth_of_its_distance_from_the_valence_band_meV_per_GPa": {"HSE06": -6, "DD-r²SCAN": -4, "r²SCAN": -3}, "growth_of_its_distance_from_the_conduction_band_meV_per_GPa": {"HSE06": 123, "DD-r²SCAN": 118, "r²SCAN": 114}}], "agreement_of_the_methods": "Each of the defect's volumes and slopes has 3 methods. Of the 17 that aren't close to zero, they differ on the sign of 1 (the volume of the charge +1), and their range is a median 24% of the largest size. They agree on the order of the charges' volumes. A repeat with r²SCAN in VASP gave no value of the relaxation volume of the charge 0. Its run didn't finish.", "series_in_HSE06": {"hydrostatic_pressure": {"volume_change_%": [-1.5, 0.0, 1.5], "pressure_GPa": [1.12, 0.0, -1.04], "band_gap_eV": [1.413, 1.285, 1.158], "charge_+1": {"change_in_formation_energy_meV": [3, 0, -11], "the_same_at_the_conduction_band_meV": [131, 0, -137], "mean_distance_from_Be_to_its_3_nearest_As_Å": [2.2, 2.212, 2.224], "mean_distance_from_Ga_to_its_3_nearest_Ga_Å": [2.547, 2.56, 2.574]}, "charge_0": {"change_in_formation_energy_meV": [-12, 0, 5], "mean_distance_from_Be_to_its_3_nearest_As_Å": [2.201, 2.214, 2.226], "mean_distance_from_Ga_to_its_3_nearest_Ga_Å": [2.465, 2.476, 2.488]}, "charge_-1": {"change_in_formation_energy_meV": [-18, 0, 9], "mean_distance_from_Be_to_its_3_nearest_As_Å": [2.204, 2.216, 2.229], "mean_distance_from_Ga_to_its_3_nearest_Ga_Å": [2.389, 2.399, 2.408]}, "(+1/0)_above_the_valence_band_eV": [0.084, 0.099, 0.114], "(0/-1)_above_the_valence_band_eV": [0.344, 0.349, 0.354]}, "biaxial_strain_on_(0 0 1)_unless_another_is_named": {"strain_%": [-2.0, -1.0, 0.0, 1.0, 2.0], "stress_GPa": [-2.67, -1.29, 0.0, 1.2, 2.32], "volume_change_per_unit_strain": 1.15, "band_gap_eV": [1.392, 1.342, 1.285, 1.114, 0.947], "rise_of_the_valence_top_beyond_its_mean_slope_meV": [82, 39, 0, 72, 141], "what_spin–orbit_coupling_would_add_to_that_rise_meV": [1, 1, 0, -29, -48], "charge_+1": {"change_in_formation_energy_meV": [41, 32, 0, 55, 87], "the_same_at_the_conduction_band_meV": [149, 90, 0, -115, -250], "mean_distance_from_Be_to_its_3_nearest_As_Å": [2.194, 2.203, 2.212, 2.221, 2.231], "mean_distance_from_Ga_to_its_3_nearest_Ga_Å": [2.541, 2.55, 2.56, 2.57, 2.58]}, "charge_0": {"plane": ["(0 0 1)", "(0 0 1)", null, "(1 0 0)", "(1 0 0)"], "change_in_formation_energy_meV": [-124, -41, 0, -23, -58], "mean_distance_from_Be_to_its_3_nearest_As_Å": [2.196, 2.204, 2.214, 2.223, 2.232], "mean_distance_from_Ga_to_its_3_nearest_Ga_Å": [2.457, 2.464, 2.476, 2.485, 2.494]}, "charge_-1": {"change_in_formation_energy_meV": [-147, -59, 0, -70, -151], "mean_distance_from_Be_to_its_3_nearest_As_Å": [2.199, 2.207, 2.216, 2.226, 2.236], "mean_distance_from_Ga_to_its_3_nearest_Ga_Å": [2.387, 2.392, 2.399, 2.406, 2.413]}, "(+1/0)_above_the_valence_band_eV": [-0.066, 0.025, 0.099, 0.02, -0.047], "notes": ["At -2% and +2%, (+1/0) lies in the valence band, so the charge +1 isn't stable in the gap there, though the supercell holds it."], "(0/-1)_above_the_valence_band_eV": [0.326, 0.331, 0.349, 0.303, 0.257]}, "uniaxial_stress_along_[1 1 0]_unless_another_is_named": {"strain_%": [-1.0, 0.0, 1.0], "stress_GPa": [-1.25, 0.0, 1.19], "volume_change_per_unit_strain": 0.56, "band_gap_eV": [1.27, 1.285, 1.2], "rise_of_the_valence_top_beyond_its_mean_slope_meV": [59, 0, 34], "what_spin–orbit_coupling_would_add_to_that_rise_meV": [-24, 0, -7], "charge_+1": {"direction": ["[1 1 0]", null, "[1 -1 0]"], "change_in_formation_energy_meV": [51, 0, 26], "the_same_at_the_conduction_band_meV": [36, 0, -58], "mean_distance_from_Be_to_its_3_nearest_As_Å": [2.21, 2.212, 2.219], "mean_distance_from_Ga_to_its_3_nearest_Ga_Å": [2.561, 2.56, 2.57]}, "charge_0": {"direction": ["[0 1 -1]", null, "[0 1 1]"], "change_in_formation_energy_meV": [-30, 0, -36], "mean_distance_from_Be_to_its_3_nearest_As_Å": [2.211, 2.214, 2.221], "mean_distance_from_Ga_to_its_3_nearest_Ga_Å": [2.475, 2.476, 2.483]}, "charge_-1": {"direction": ["[1 -1 0]", null, "[1 1 0]"], "change_in_formation_energy_meV": [-93, 0, -47], "mean_distance_from_Be_to_its_3_nearest_As_Å": [2.214, 2.216, 2.223], "mean_distance_from_Ga_to_its_3_nearest_Ga_Å": [2.398, 2.399, 2.405]}, "(+1/0)_above_the_valence_band_eV": [0.018, 0.099, 0.036], "(0/-1)_above_the_valence_band_eV": [0.286, 0.349, 0.338]}}, "run_times": ["r²SCAN relaxation and search for lower states of the perfect supercell, in our DFT code (256 atoms): 281 s on 32 vCPUs (AMD EPYC).", "r²SCAN relaxation, in our DFT code (256 atoms): 789 s on 16 vCPUs (AMD EPYC 9755).", "r²SCAN relaxation, in our DFT code (256 atoms): 531 s on 32 vCPUs (AMD EPYC 9755).", "HSE06 relaxation and search for lower states of the perfect supercell, in our DFT code (256 atoms): 90 s on one H200.", "HSE06 relaxation, in our DFT code, 2 runs (256 atoms): 36 to 42 s each on one H100.", "HSE06 relaxation and search for lower states, in our DFT code, 3 runs (256 atoms): 91 to 173 s each on one H100.", "HSE06 relaxations and searches for lower states under strain of the perfect supercell, in our DFT code, 7 runs (256 atoms): 166 to 311 s each on one H200.", "HSE06 relaxations and searches for lower states under strain, in our DFT code, 3 runs (256 atoms): 691 to 802 s each on one H100.", "DD-r²SCAN relaxation and search for lower states of the perfect supercell, in our DFT code (256 atoms): 122 s on one H200.", "DD-r²SCAN relaxation and search for lower states, in our DFT code, 3 runs (256 atoms): 121 to 159 s each on one H100.", "r²SCAN relaxation and search for lower states, in our DFT code, 3 runs (256 atoms): 629 to 1,161 s each on 32 vCPUs (AMD EPYC 9755, Intel Xeon 6975P-C)."]}